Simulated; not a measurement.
{"formula": "C12H20N4O12P4", "space_group": "P-1", "property": "orbital make-up of the electronic states", "method": {"name": "r²SCAN+rVV10, with Löwdin's projections of the states", "program": "our DFT code", "known_error": "In our tests on 61 crystals, our DFT code and VASP agreed within 0.05 eV on a centre and 1 point on a share nine times in ten, but another choice of orbitals often changes a share by 10 to 60% of itself, and typically moves a centre by 0.1 eV, or by 0.3 for an early metal's d and 0.7 for a metal's p."}, "notes": ["Our DFT code projects the states on free atoms' orbitals, made orthogonal by Löwdin's method, and our own script averages over energy, so counts and shares are approximate.", "A shell's centre is the mean energy of the middle 80% of its filled states, over all its element's atoms, and its marks are the means around their 10% and 90% points. Its count includes its share of the bonds, so a formally empty shell has one too.", "What a shell has below the lowest energy that is counted, as in the 2s bands of N, O and F, is left out, so its count can be short.", "Energies are from the valence-band top, and states are counted down to −12 eV. A shell may have gaps between its marks, so its centre is a mean and needn't be a level. Weight in a distant band can pull a mark far out, and the centre too.", "The shares of the highest filled and the lowest empty state are means over any states that are degenerate with them. Those within 0.3 eV can differ, since a flatter band nearby can outweigh that state.", "The rest of the states lies in shells that aren't named, such as most elements' outer s, or in no orbital, as between the atoms.", "The remaining notes are on the crystal's structure and ground state.", "In a crystal of molecules, the gap in r²SCAN+rVV10 was typically 35 to 45% narrower than by G₀W₀ in our tests."], "structure": {"cell": {"a": 7.765, "b": 8.232, "c": 9.36, "alpha": 114.59, "beta": 98.25, "gamma": 107.89}, "sites": [["C", "2i", 0.0025, 0.2883, 0.4639], ["C", "2i", 0.0904, 0.8257, 0.3554], ["C", "2i", 0.0949, 0.2075, 0.7153], ["C", "2i", 0.1454, 0.1673, 0.8544], ["C", "2i", 0.1899, 0.3255, 0.5298], ["C", "2i", 0.2358, 0.2833, 0.6555], ["H", "2i", 0.0452, 0.6868, 0.6368], ["H", "2i", 0.0225, 0.0593, 0.8553], ["H", "2i", 0.1035, 0.3722, 0.0561], ["H", "2i", 0.2112, 0.8877, 0.3207], ["H", "2i", 0.2593, 0.1162, 0.8443], ["H", "2i", 0.2989, 0.3354, 0.1079], ["H", "2i", 0.2768, 0.8192, 0.5322], ["H", "2i", 0.2972, 0.3825, 0.481], ["H", "2i", 0.3013, 0.4713, 0.0125], ["H", "2i", 0.3818, 0.3081, 0.7068], ["P", "2i", 0.2844, 0.7609, 0.953], ["P", "2i", 0.4616, 0.1578, 0.2416], ["O", "2i", 0.08, 0.6263, 0.8661], ["O", "2i", 0.2879, 0.9631, 0.0915], ["O", "2i", 0.3602, 0.8341, 0.8288], ["O", "2i", 0.4094, 0.3238, 0.2643], ["O", "2i", 0.4195, 0.6993, 0.0242], ["O", "2i", 0.4921, 0.8755, 0.6154], ["N", "2i", 0.1314, 0.7863, 0.4779], ["N", "2i", 0.2174, 0.3491, 0.0172]], "relaxed_in": "r²SCAN+rVV10", "starting_structure": "a measured one from the Crystallography Open Database"}, "values": {"filled_shells": {"C 2p": {"electrons_per_atom": 2.8, "centre_eV": -4.52, "lower_mark_eV": -9.2, "upper_mark_eV": -1.0}, "H 1s": {"electrons_per_atom": 0.6, "centre_eV": -5.65, "lower_mark_eV": -9.6, "upper_mark_eV": -2.8}, "P 3p": {"electrons_per_atom": 1.2, "centre_eV": -5.2, "lower_mark_eV": -9.7, "upper_mark_eV": -1.4}, "O 2p": {"electrons_per_atom": 5.0, "centre_eV": -2.42, "lower_mark_eV": -6.9, "upper_mark_eV": -0.2}, "N 2p": {"electrons_per_atom": 3.7, "centre_eV": -5.89, "lower_mark_eV": -9.4, "upper_mark_eV": -1.9}}, "shares_within_0.3_eV_of_the_valence_band_top_percent": {"O 2p": 91, "C 2p": 3, "N 2p": 3, "P 3p": 1, "the rest": 2}, "shares_within_0.3_eV_of_the_conduction_band_bottom_percent": {"C 2p": 72, "N 2p": 22, "O 2p": 1, "the rest": 4}, "shares_of_the_highest_filled_state_percent": {"O 2p": 93, "N 2p": 3, "C 2p": 2, "P 3p": 1, "the rest": 2}, "shares_of_the_lowest_empty_state_percent": {"C 2p": 73, "N 2p": 22, "H 1s": 1, "O 2p": 1, "the rest": 4}}, "ground_state": {"method": "r²SCAN+rVV10", "program": "our DFT code", "energy_above_hull_meV_per_atom": 126, "magnetic_order": "none"}, "run_times": {"this_property": ["Our DFT code, r²SCAN+rVV10 single point with density of states (52 atoms, 48 k-points, 448-point k-mesh for the density of states): 1.9 min on 16 vCPUs (AMD EPYC)."]}}